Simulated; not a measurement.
{"formula": "Sc2Pt2Ga3Al", "space_group": "Cm", "property": "plasma frequency and Fermi velocity", "method": {"name": "r²SCAN", "program": "The DFT code and BoltzTraP2 26.3.1", "known_error": "In our tests on 28 metals, its plasma frequencies missed the measured ones by 13% in the median and were mostly too high, most of all in the magnets Fe and FeSn, at 1.7 and 2.6 times the measured."}, "notes": ["BoltzTraP2 interpolated the bands from 1101 irreducible k-points. The sums over the Fermi surface are at 300 K, without spin–orbit coupling. The plasma frequency is Drude's, unscreened. All electrons are taken to have one mean free path λ, which isn't calculated. Correlations that make electrons heavier are left out."], "structure": {"cell": {"a": 9.744, "b": 4.207, "c": 6.616, "beta": 90.29}, "sites": [["Sc", "2a", 0, 0, 0], ["Sc", "2a", 0.1616, 0, 0.5055], ["Pt", "2a", 0.2836, 0, 0.0022], ["Pt", "2a", 0.8735, 0, 0.5034], ["Ga", "2a", 0.4504, 0, 0.7022], ["Ga", "2a", 0.4527, 0, 0.2996], ["Ga", "2a", 0.7082, 0, 0.7997], ["Al", "2a", 0.7194, 0, 0.1991]], "relaxed_in": "r²SCAN", "starting_structure": "a calculated one from the Open Quantum Materials Database"}, "values": {"plasma_frequency_eV": 4.1, "rms_fermi_velocity_1e5_m_per_s": 5.51, "resistivity_times_mean_free_path_1e-16_ohm_m2": 17.2, "lowest_plasma_frequency_eV": 3.3, "highest_plasma_frequency_eV": 4.94, "resistivity_times_mean_free_path_along_best_axis_1e-16_ohm_m2": 12.0, "resistivity_times_mean_free_path_along_worst_axis_1e-16_ohm_m2": 24.8}, "ground_state": {"method": "r²SCAN", "program": "dft", "energy_above_hull_meV_per_atom": 17, "magnetic_order": "none"}, "notes_on_the_results": {"notes": ["The plasma frequency is 4.94 eV along b, 3.90 at 5° from a and 3.30 at 5° from the normal to the ab plane, with a root mean square of 4.10. On their own k-mesh, these sums have 0.36 states per eV and atom at the Fermi level.", "The resistivity times λ is 12.0 × 10⁻¹⁶ Ω m² along b, 19.5 at 9° from a and 24.8 at 9° from the normal to the ab plane, with a harmonic mean of 17.2."]}, "run_times": {"this_property": ["r²SCAN single point with band energies, 5 runs (8 atoms, 320 k-points): from 12 s (bands at 164 k-points) to 30 s (bands at 1,101 k-points) on 16 vCPUs (AMD EPYC), summing to 95 s.", "BoltzTraP2, band interpolation and Boltzmann transport, 3 runs (8 atoms): from 8 s (4 bands, 164 irreducible k-points) to 10 s (5 bands, 1,101 irreducible k-points) on 4 vCPUs (AMD EPYC), summing to 27 s.", "Together these used 27 vCPU-minutes."]}}